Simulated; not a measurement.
{"formula": "K2NaScCl6", "space_group": "P2_1/c", "property": "electric field gradients and quadrupole couplings", "method": {"name": "r²SCAN+rVV10", "program": "dft", "known_error": "In our tests on 74 crystals, 83 quadrupole couplings of various elements lay typically 10% from the measured ones, and within 25% four times in five, though small ones can be far off."}, "notes": ["The gradients are for atoms at rest. Vzz is the tensor's principal value of largest size. A coupling is the size of eQVzz/h, for the isotope's tabulated quadrupole moment Q (Stone, IAEA, INDC(NDS)-0833, 2021). A site's number counts its element's sites in the structure's order.", "The remaining notes are on the crystal's structure and ground state.", "The gap of a halide in r²SCAN+rVV10 is typically 25 to 35% too narrow, by our tests."], "caution": "Some of these results are doubtful; see the notes after them.", "structure": {"cell": {"a": 6.998, "b": 7.322, "c": 12.307, "beta": 124.93}, "sites": [["K", "4e", 0.2719, 0.0689, 0.7503], ["Na", "2a", 0, 0, 0], ["Sc", "2d", 0.5, 0, 0.5], ["Cl", "4e", 0.1759, 0.0162, 0.2614], ["Cl", "4e", 0.2521, 0.6871, 0.0428], ["Cl", "4e", 0.3592, 0.2141, 0.0427]], "relaxed_in": "r²SCAN+rVV10", "starting_structure": "a calculated one from the Open Quantum Materials Database"}, "values": {"sites": {"K": {"Vzz_1e21_V_per_m2": -0.68, "asymmetry": 0.31, "isotope": "39K", "quadrupole_coupling_size_MHz": 0.993, "highest_NQR_line_MHz": 0.504}, "Na": {"Vzz_1e21_V_per_m2": -0.134, "asymmetry": 0.88, "isotope": "23Na", "quadrupole_coupling_size_MHz": 0.338, "highest_NQR_line_MHz": 0.19}, "Sc": {"Vzz_1e21_V_per_m2": 0.29, "asymmetry": 0.82, "isotope": "45Sc", "quadrupole_coupling_size_MHz": 1.54, "highest_NQR_line_MHz": 0.307}, "Cl1": {"Vzz_1e21_V_per_m2": 5.32, "asymmetry": 0.2, "Vzz_axis": "towards a neighbouring Sc", "isotope": "35Cl", "quadrupole_coupling_size_MHz": 10.5, "highest_NQR_line_MHz": 5.28}, "Cl2": {"Vzz_1e21_V_per_m2": 5.19, "asymmetry": 0.16, "Vzz_axis": "towards a neighbouring Sc", "isotope": "35Cl", "quadrupole_coupling_size_MHz": 10.2, "highest_NQR_line_MHz": 5.14}, "Cl3": {"Vzz_1e21_V_per_m2": 5.52, "asymmetry": 0.23, "Vzz_axis": "towards a neighbouring Sc", "isotope": "35Cl", "quadrupole_coupling_size_MHz": 10.9, "highest_NQR_line_MHz": 5.5}}}, "ground_state": {"method": "r²SCAN+rVV10", "program": "dft", "energy_above_hull_meV_per_atom": 0, "magnetic_order": "none"}, "notes_on_the_results": {"notes": ["By Löwdin's projections, Cl1's p orbital along the axis of Vzz holds 1.81 electrons, and the two across it 1.91 each on average; Cl2's p orbital along the axis of Vzz holds 1.81 electrons, and the two across it 1.91 each on average; Cl3's p orbital along the axis of Vzz holds 1.81 electrons, and the two across it 1.91 each on average. These counts move charge from anions to cations, so they compare only between sites with like neighbours, and to about 0.03 electron. In our tests an imbalance of under 0.2 electron followed the gradient poorly.", "Where the asymmetry is near 1, Vzz's sign and axis say little.", "The remaining notes are on the crystal's structure and ground state.", "Learned potentials relaxed some other structures of this formula and put them higher, and DFT didn't calculate them, so one may still be lower."]}, "run_times": {"this_property": ["r²SCAN+rVV10 single point with electric field gradients (20 atoms, 72 k-points): 10 s on 16 vCPUs (AMD EPYC).", "r²SCAN+rVV10 single point (20 atoms, 72 k-points): 9 s on 16 vCPUs (AMD EPYC).", "Together these used 5.1 vCPU-minutes."]}}